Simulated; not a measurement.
{"formula": "Mn3Ge", "space_group": "P6_3/mmc", "property": "dilute substitutional solute", "of": {"solute": "Hf"}, "method": {"name": "r²SCAN supercell, relaxed in a fixed cell and corrected for its strain", "program": "dft", "known_error": "In pure non-magnetic metals, plain r²SCAN missed 22 measured heats of solution by 0.13 eV on average and up to 0.5, 32 changes of volume by 0.6 Å³ and up to 3.8, with transition metals' the worst, and 18 bindings with a vacancy by 0.07 eV and up to 0.2, and all three heats at saturation were 0.3 to 0.7 eV too high; no compound was checked; no magnet was checked in this functional."}, "notes": ["One atom of Hf took the place of one of Mn or Ge in a ferrimagnetic supercell of 64 atoms that repeats every 10.3 Å, and the atoms were relaxed in the fixed cell. Each of three unlike sites was calculated.", "No site between the atoms was calculated. Each relaxation kept its starting symmetry, so a lower form with less would have been missed. Zero-point motion and the entropy of vibrations are left out.", "The remaining notes are on the crystal's structure and ground state.", "A real form can lie above another if it is made at high pressure or temperature. DFT can also misrank two forms, as r²SCAN puts rutile above anatase, and hcp Co above bcc.", "r²SCAN can give a metal moments that are too large, or that the real one lacks, and can choose the wrong order.", "r²SCAN's large moments on Mn made several metals' volumes over 5% too large in our tests."], "caution": "The crystal's structure or ground state is in some doubt; see the notes after the results.", "values": {"replaces": "Mn", "heat_of_solution_from_its_element_eV": -0.06, "chemical_potential_of_the_replaced_atom_for_that_heat_from_its_element_eV": -0.05, "heat_of_solution_at_saturation_eV": 1.31, "change_of_volume_Å3_per_solute_atom": 12.2, "solute_moment_μB": -0.4}, "structure": {"cell": {"a": 5.35, "c": 4.41}, "sites": [["Mn", "6h", 0.8339, 0.6678, 0.25], ["Ge", "2c", "1/3", "2/3", 0.25]], "relaxed_in": "r²SCAN", "starting_structure": "a calculated one from the Materials Project"}, "ground_state": {"method": "r²SCAN", "program": "dft", "energy_above_hull_meV_per_atom": 36, "magnetic_order": "ferrimagnetic"}, "notes_on_the_results": {"notes": ["Its heat of solution on Mn is −0.06 eV, counted from hcp Hf (space group P6_3/mmc), so dissolving it gives off heat. That is for the growth of the host that favours the solute most, with a chemical potential, counted from the element at 0 K, of −0.05 eV for Mn, in equilibrium with solid Mn₅Ge₂ from the Materials Project. It would be 0.18 eV on Mn and 1.04 eV on Ge, in the growth that favours each. At saturation the heat on Mn is 1.31 eV, with chemical potentials, counted from the elements at 0 K, of −1.37 eV for Hf and −0.05 eV for Mn, in equilibrium with solid Mn₄Ge from our own calculations and solid HfMnGe from the Materials Project. That heat depends on how stable solid Mn₄Ge really is, for which only a predicted structure was used. The higher that is, the less dissolves. The host lies 36 meV per atom above its competing phases, which set the chemical potentials. Its own atoms' are on average that much higher, and one element's may be several times that, which would shift the heats.", "Relaxing moves the nearest atoms: 4 Ge by 0.05 Å outwards on average; 8 Mn by 0.05 Å outwards on average. By the cell's stress and the host's bulk modulus, each atom of Hf would swell the crystal by 12.2 Å³, or 89% of a mean atom's volume. For the fixed cell's strain, 0.03 eV has been taken off its energy there. For so large a misfit, larger cells changed the heats by up to 0.2 eV in our tests. The Hf has a moment of 0.42 μB, against the host's. It changes the crystal's net moment by +1.88 μB.", "The remaining notes are on the crystal's structure and ground state.", "Another structure of this formula, one from our own calculations in space group I4/mmm, lies 29 meV per atom below the crystal.", "A non-collinear magnetic order, of which none was calculated, is likely to be lower.", "In its magnetic order, a distortion strains the crystal by up to 0.6% and shifts atoms by up to 0.06 Å, which is averaged out in the structure that is given."]}, "run_times": {"this_property": ["Choice of a supercell: 2 s on 16 vCPUs (Intel Xeon).", "r²SCAN single point (8 atoms, 1,536 k-points, spin-polarised): 42 s on 4 vCPUs (Intel Xeon 6975P-C).", "r²SCAN single point, 4 runs (spin-polarised): from 21 s (8 atoms, 1,536 k-points) to 7.2 min (64 atoms, 192 k-points) on 16 vCPUs (AMD EPYC), summing to 15 min.", "r²SCAN single point (64 atoms, 192 k-points, spin-polarised): 7.0 min on 32 vCPUs (AMD EPYC).", "r²SCAN relaxation in a fixed cell, 6 runs (64 atoms, 3×3×3 k-mesh, spin-polarised): from 2.7 min (5 steps) to 5.4 min (8 steps) on 16 vCPUs (AMD EPYC), summing to 25 min.", "Together these used 14 vCPU-hours.", "Its runs, timed or not, include those on the perfect crystal, but not any shared ones behind its elements' energies and its competing phases."]}}